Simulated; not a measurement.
{"formula": "Rb3TlPu2Se6", "space_group": "C2/m", "property": "band gap", "method": {"name": "HSE06, without phonons or spin–orbit coupling", "program": "dft", "known_error": "We have no test on such magnets, and in our tests on four magnetic dioxides of actinides HSE06 missed the measured gap by 0.3 eV on average."}, "notes": ["The least direct gap is taken within one spin.", "HSE06's band edges were sought on its k-mesh, at points where the ground state's bands lie at or near their edges, and where its own levels pointed to a narrower gap. So a place that symmetry doesn't fix is usually taken from those bands, and is only rough.", "Spin–orbit coupling, which is left out, splits a partly filled f shell, and may change this gap markedly.", "Coordinates of k are in the reciprocal axes of the conventional cell.", "The remaining notes are on the crystal's structure and ground state.", "A partly filled 5f shell has several states in r²SCAN, and a calculation can end in one that is up to 0.1 eV per atom above the lowest, with another gap and another ranking of the magnetic orders.", "r²SCAN puts the filled 5f levels of plutonium too high and the empty ones too low, so the real gap may be much wider than r²SCAN's.", "r²SCAN+rVV10 can choose the wrong magnetic order, or give one to a crystal that really has none."], "caution": "The crystal's structure or ground state is in some doubt; see the notes after the results.", "values": {"band_gap_eV": 0.59, "gap_type": "indirect, but nearly direct", "valence_top_at": "near k = (0, 0.35, 0.5)", "conduction_bottom_at": "near k = (0, 0.67, 0)", "least_direct_gap_eV": 0.61, "least_direct_gap_at": "zone-boundary point k = (0, 0, 0.5)", "band_gap_with_spin_orbit_eV": null}, "structure": {"cell": {"a": 7.566, "b": 13.137, "c": 8.151, "beta": 108.09}, "sites": [["Rb", "2a", 0, 0, 0], ["Rb", "4g", 0, 0.3496, 0], ["Tl", "2d", 0, 0.5, 0.5], ["Pu", "4h", 0, 0.1687, 0.5], ["Se", "4i", 0.1956, 0, 0.6931], ["Se", "8j", 0.2459, 0.1856, 0.2969]], "relaxed_in": "r²SCAN+rVV10", "starting_structure": "a calculated one from the Alexandria database"}, "ground_state": {"method": "r²SCAN+rVV10", "program": "dft", "energy_above_hull_meV_per_atom": 29, "band_gap_eV": 0.16, "band_gap_with_spin_orbit_eV": 0.19, "magnetic_order": "ferromagnetic", "kind_of_order_is_decided_in_this_method": false}, "notes_on_the_results": {"notes": ["Both edges belong to the majority spin.", "HSE06 with spin–orbit coupling isn't set up here for magnets. The change that the coupling makes in r²SCAN+rVV10 would leave a gap of 0.62 eV, but what it does to this partly filled shell there needn't hold in HSE06.", "The remaining notes are on the crystal's structure and ground state.", "The ground state's moments on plutonium are the spins alone, without the orbital moments that spin–orbit coupling brings. The real moments on plutonium, and their order, may be quite different, or they may vanish.", "The magnetic order is undecided, since the states that were compared may fill their orbitals differently."]}, "run_times": {"this_property": ["HSE06 single point with band energies, 2 runs (12 atoms, 3×3×3 k-mesh, spin-polarised): 12 min (bands at 7 k-points) and 27 min (bands at 5 k-points) on 16 vCPUs (Intel Xeon).", "PBEsol+U single point, 2 runs (12 atoms, 8 k-points, spin-polarised): 16 s to 4.3 min each on 4 vCPUs (Intel Xeon).", "PBEsol+U search for the lowest filling of the orbitals (12 atoms, 8 k-points, spin-polarised, light settings): 4.3 min on 4 vCPUs (Intel Xeon).", "HSE06 single point with band energies, with its SCF unconverged, 2 runs (12 atoms, 3×3×3 k-mesh, bands at 7 k-points, spin-polarised): 2.9 to 4.9 min each on 16 vCPUs (Intel Xeon).", "Together these used 13 vCPU-hours."]}}